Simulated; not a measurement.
{"formula": "BaTi5O11", "space_group": "P2_1/c", "property": "point defect", "of": {"defect": "Nb on Ti's site", "site": ["Ti", "4e", 0.4764, 0.5095, 0.7314]}, "method": {"name": "r²SCAN supercell at one k-point, searched from several starting structures in PBEsol, relaxed in VASP, given its energies by single points in our DFT code, corrected for its size, and set against HSE06's band edges, with VASP's changes of energy in a larger supercell of 272 atoms", "program": "VASP 6.6.1 for the supercells' structures, with our DFT code for their energies, our DFT code for the band edges and the permittivity, and pydefect 0.10.1 for the correction", "known_error": "Twenty donors' levels were 0.15 eV from measured ones on average, but the seven deeper than 0.1 eV were 0.4 off and the worst 1.4; formation energies were 0.5 eV off for Schottky and Frenkel pairs, nearly all in halides, and a like calculation of neutral oxygen vacancies was 0.8 eV off; those tests had no larger supercell. All those tests but the oxygen vacancies' had VASP's energies for the supercells, and not our DFT code's. The cells weren't relaxed again in our DFT code, which would usually change the energies only slightly."}, "notes": ["Only the nearest neighbours are listed, so longer bonds may be left out. An element's sites are numbered in the order in which the structure lists them. In such a compound of Ti, HSE06's gap may be too wide as well as too narrow, and the levels' depths err with it. The edges' error also passes into the formation energies of charged states, and of those with a shallow or localised carrier.", "The remaining notes are on the crystal's structure and ground state.", "In a wide-gap oxide of Ti, V, Nb, Ta, Mo or W, the gap in r²SCAN is typically 0 to 15% below the measured edge of absorption, by our tests."], "caution": "Some of these results are doubtful; see the notes after them.", "values": {"host_band_gap_eV": 4.29, "stable_charges": [1], "further_charges_may_be_stable": true, "transition_levels": [], "formation_energy_with_fermi_level_at_valence_band_top_eV": {"+1": -3.57}, "formation_energy_with_fermi_level_in_mid_gap_eV": -1.43, "growth_for_these_energies": {"favours_the_defect": "most", "chemical_potentials_from_elements_at_0_K_eV": {"Nb": -1.04, "Ti": -2.45}, "in_equilibrium_with": ["solid TiO₂ from the Materials Project", "solid Ti₁₅NbO₃₂ from the Materials Project"]}}, "structure": {"cell": {"a": 7.545, "b": 14.091, "c": 9.939, "beta": 130.28}, "sites": [["Ba", "4e", 0.0344, 0.0823, 0.2346], ["Ti", "4e", 0.0239, 0.661, 0.6559], ["Ti", "4e", 0.2395, 0.1758, 0.6894], ["Ti", "4e", 0.295, 0.6611, 0.0512], ["Ti", "4e", 0.4764, 0.5095, 0.7314], ["Ti", "4e", 0.4906, 0.1743, 0.07], ["O", "4e", 0.0195, 0.6037, 0.84], ["O", "4e", 0.0123, 0.7477, 0.0063], ["O", "4e", 0.2114, 0.5716, 0.6713], ["O", "4e", 0.2346, 0.2394, 0.8709], ["O", "4e", 0.2474, 0.0871, 0.0254], ["O", "4e", 0.2666, 0.7412, 0.8749], ["O", "4e", 0.2809, 0.0833, 0.5835], ["O", "4e", 0.2991, 0.5909, 0.2281], ["O", "4e", 0.4799, 0.2412, 0.2428], ["O", "4e", 0.4988, 0.0979, 0.9119], ["O", "4e", 0.5063, 0.5745, 0.1065]], "relaxed_in": "r²SCAN", "starting_structure": "a measured one from the Crystallography Open Database"}, "ground_state": {"method": "r²SCAN", "program": "our DFT code", "energy_above_hull_meV_per_atom": 1, "magnetic_order": "none"}, "notes_on_the_results": {"notes": ["Charges from +1 to −1 were calculated, in a supercell of 136 atoms whose images lie 9.9 Å apart. There, at one mean-value k-point, away from Γ, VASP relaxed 60 defect structures with PBEsol, and then, with r²SCAN, the best at each charge that the defect held. A relaxation stops, often at its first step in the second functional, once it is predicted to gain under 4 meV more in the first or 8 meV in the second, and that gain is counted. One that runs out of steps may have up to 50 meV left. The size correction (after Kumagai and Oba) uses a static permittivity of 41 to 60 by axis. Each of three sites of Ti had its own search through the charges. The numbers here are for the site Ti4, on which the defect costs least in r²SCAN, to within 0.05 eV, at a charge of 0. Of the five sites that Ti has, only three were calculated.", "Aligned by the mean electrostatic potential, HSE06's valence-band top lies 0.66 eV below r²SCAN's, and its conduction-band bottom 0.51 eV above r²SCAN's, whose gap is 3.12 eV with the supercell's settings. Unless it is said below, a deep level stays put while those edges move, so its depth changes by that edge's shift.", "The formation energies and levels are from single points in our DFT code with r²SCAN, at the same k-point, on the structures that VASP relaxed: the perfect cell's and the defect's at a charge of +1, and also as the trapped electron distorts it. The elements' energies are our DFT code's too, as the chemical potentials are. The structures, the spins, the orbitals that decide which states count, the changes in the larger supercell and the relaxation that follows a capture are VASP's. So are r²SCAN's own gap and band edges above, and the energy by which the perfect crystal traps a carrier, which therefore compares only roughly with the energies here. Any other structure's energy is VASP's, plus the two codes' difference at the nearest of those charges.", "With r²SCAN, VASP also relaxed the states that are stable or nearly so in a larger supercell, of 272 atoms whose images lie 15.3 Å apart, and corrected them likewise. That changed their energies by 0.00 eV at +1 and 0.00 eV at 0 with the electron trapped. The results include those changes, while the structures, the relaxation that follows a capture and any other state's energy are the first cell's. Counting from the valence-band top, the first cell alone gave (+1/0) at 3.86 eV. Not all of that is settled.", "It isn't known whether the defect can turn negative.", "At a charge of +1, it has 6 O at 1.92 to 2.10 Å, where Ti had 6 O at 1.86 to 2.11 Å. At a charge of 0 the defect has the localised electron. 63% of its orbital is on one Ti, with 15% in all on two more Ti nearby. The first Ti's 6 bonds to O, of 1.84 to 2.14 Å, change by between −0.04 and +0.08 Å.", "These energies put the crystal 1 meV per atom above its competing phases of other formulas, which is within the functional's error, so it is taken as level with them, which narrows the chemical potentials' range or fixes them.", "The following capture's numbers are only for information, and aren't settled, since the energy of one of its two charges isn't. At a charge of 0 the defect can capture a hole from the valence-band top, which frees 3.86 eV. The atoms then move, by 1.5 amu^½ Å in mass-weighted distance, and give 0.77 eV to phonons, so the emission peaks at 3.09 eV. Of that relaxation, 0.24 eV is the correction for the cell's size, mostly for the ions' polarisation beyond it. The motion and its forces are only those within the cell. By the forces that set off that motion, the phonons' mean energy is 79 meV, and so the Huang–Rhys factor is 9.7. That makes the band 0.58 eV wide at half its height in the cold, and 0.61 eV at 300 K. The two states' parabolas cross 3.1 eV up, which is the classical barrier to capture without light. Any error in HSE06's gap passes into these energies.", "Where Nb has a partly filled d or f shell, its levels are less sure, since r²SCAN misplaces such a shell. At a charge of −1 the extra electrons spread widely from each of the search's usual starting structures that settled in PBEsol, whose conduction band lies too low. So four distorted starting structures were relaxed again at a k-point where that band lies 0.13 eV higher. None gave a settled structure with those electrons localised in the gap. A DX centre isn't ruled out.", "The levels on the other sites are only for information, and are from r²SCAN's energies in the first supercell, counted from HSE06's valence-band top. On Ti3 it costs 0.19 eV more in mid-gap, and has (+1/0) at 3.79 eV. On Ti5 it costs 0.38 eV more in mid-gap, and has (+1/−1) at 3.81 eV.", "An electron traps itself beside it by 0.45 eV, and in the perfect crystal by 0.36 eV, both by VASP, so the defect hardly binds it, and the energy and levels at a charge of 0 aren't counted.", "These numbers aren't settled, and are only for information. With the Fermi level at the valence-band top, the formation energy came out at 0.29 eV at a charge of 0. A localised carrier's energy is from an orbital of the distorted cell without it, and moves with its band edge from r²SCAN to HSE06. Counted from the valence-band top, the runs put the level (+1/0) at 3.86 eV.", "O₂ is taken as no richer than at 1000 K and 1 bar, and all else is at 0 K. With the Fermi level less than 3.57 eV above the valence-band top its energy is below zero, so it would form until it had pushed the Fermi level back."]}, "run_times": {"this_property": ["Our DFT code, r²SCAN single point, 4 runs: from 27 s (68 atoms, 12 k-points) to 2.5 min (136 atoms, 1 k-point) on 4 vCPUs (Intel Xeon), summing to 5.0 min.", "Our DFT code, HSE06 single point with band energies (68 atoms, 8 k-points, bands at 4 k-points): 9.8 min on 32 vCPUs (Intel Xeon).", "Our DFT code, r²SCAN single point with band energies, 2 runs (68 atoms, 24 k-points): 56 s (bands at 4 k-points) and 91 s (bands at 12 k-points) on 4 vCPUs.", "Our DFT code, r²SCAN DFPT Γ-point phonons, permittivity and Born charges with their ground state (68 atoms, 12 k-points, further k-points of its own for the field's response): 8.8 min on 16 vCPUs (AMD EPYC).", "pydefect, finite-size charge corrections, 84 runs: 2 to 11 s each on 4 vCPUs (AMD EPYC), summing to 4.8 min.", "Its runs, timed or not, include those on the perfect crystal, and any on an element, but not those behind its hull of competing phases."]}}